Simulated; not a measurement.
{"step": "Si• + NH₃ → Si–NH₂ + H", "site": "a dangling bond on Si, backed by two O and one Si", "place": "1.4 Å into the amorphous SiO₂ from interface 1, Si(111) under SiO₂", "stack": "SiO₂ on Si(111)", "series": ["a molecule that passivates one dangling bond and frees an H atom (at H147, a dangling bond on Si, backed by two O and one Si) in a stack of SiO₂ on Si(111), by the molecule"], "model": "The clean cell has 273 atoms and is 11.5 × 13.3 Å in the plane. It repeats 18 Å of Si and 12 Å of amorphous SiO₂, with no vacuum. In the plane the Si has r²SCAN's lattice constant (a = 5.444 Å). The film is one small, fully bonded network of about 2.3 g/cm³, which stands in for the glass. The channel's atoms with one, two and three bonds to O number 10, 1 and 0 at interface 1, and 10, 0 and 0 at interface 2. The cell is one of 48 networks that were annealed by switching bonds under a model of springs, with six H atoms on chosen sorts of site. The learned potential PET-MAD relaxed the lowest, and r²SCAN chose among eight for a low energy, a clean gap, a small field in the channel and a usual density. The cell was aged until 47 anneals and pushes with PET-MAD proposed nothing that r²SCAN put 0.01 eV lower. r²SCAN then relaxed its atoms and its period. A real interface has many local structures, and this is only one.", "method": "Plane-wave PAW DFT in our DFT code, with waves that fade out about a cutoff of 510 eV and end at 561, the one k-point (¼, ¼, ¼) and 0.01 eV of Gaussian smearing. A model of springs sketched routes for this step, with its possible partners and the sides from which they meet. A learned potential followed those, and proposed 4 routes. The meta-GGA r²SCAN took a single point at each one's top, and relaxed the ends of the lowest 3, with all atoms free in a fixed lattice. It ran a climbing-image nudged elastic band of five inner images on 2 of them, and the one with about the lowest top is given, with a preference for the named bonds and for low ends. That path's top came before one of its bonds broke, so it was run again for the part in which that breaks, which is the part given. The screened hybrid HSE06 then relaxed that route's ends and band again. The values in the double range-separated hybrid HISS and the long-range corrected hybrid LC-ωPBE are single points on HSE06's structures. The values in r²SCAN+rVV10 and the GGA RPBE are single points on r²SCAN's structures. The periodic images of each stage's fitted dipole are removed by this study's own model of layered dielectrics. Every functional's start, top and end were solved with a search for lower electronic states. This is one step at one site of one model, and another mechanism can be lower. The energies have no vibrations, tunnelling or temperature.", "known_errors": "Against 10 measured activation energies of H₂'s reaction with dangling bonds and of the H's loss, with zero-point terms, HSE06 was 0.35 eV off on average (16% of their size). That missed our marks, but beat predicting no change between like cases. The others' mean misses were: HISS 0.36 eV (17%), r²SCAN 0.39 eV (18%). At the Si and Ge of a channel, its barriers counted from H₂ in the gas were on average 0.33 eV too low (21%), and its energies to free an H atom 0.48 eV too high (18%). Some of the measured barriers count from H₂ dissolved in the oxide, which could move that first error by 0.1 eV (6%) either way. Those are all in Si, SiGe, SiC or SiO₂, and no other material's, passivant's or step's energy was checked. In 162 cases drawn at random, a wider search from another seed found a top over 0.1 eV lower in r²SCAN for 11, by up to 1.05 eV (65% of its barrier). In 124 cases, VASP's r²SCAN barrier on the same structures differed by 0.01 eV on average (0.9%). A site alone was relaxed once from the clean stack's structure, with no search for lower forms. ", "notes": ["In HSE06 and r²SCAN the step between the relaxed ends differs from its name, as Si146–N274 is bonded at both ends.", "In HSE06 and r²SCAN the H that is given off ends bonded to Si143, and not as a free atom.", "This is only the part of a route in which N274–H277 breaks, and its start is a well on that route. ", "In HSE06, HISS, LC-ωPBE, r²SCAN, r²SCAN+rVV10 and RPBE the start has an electron in the stack's own bands, or on atoms further from the site. Its energy then may depend on this thin cell, so no barrier or reaction energy uses it."], "conventions": "The reaction energy is the end's less the start's. Each is this route's own local minimum, with the reactants or the products side by side, and their lowest form can lie well under it. Atoms keep their numbers in the clean stack, but for added ones and the site's own H, which follow those, and z runs across the layers. Each near atom is given in one periodic image, so a bond may cross the cell's edge. An IAO charge is an atom's charge in our DFT code's intrinsic atomic orbitals.", "bonds_in_HSE06": {"broken": ["Si123–Si143", "N274–H277"], "formed": ["Si143–H277"]}, "paths": {"HSE06": {"distance_along_it_angstrom": [0.0, 0.81, 1.37, 2.06, 3.07, 3.77, 4.34], "uncorrected_energy_eV": [0.0, 0.12, 0.36, 1.42, 1.24, 1.14, 1.11], "lengths_angstrom": {"Si123–Si143": [2.42, 2.43, 2.44, 2.45, 2.77, 3.09, 3.26], "Si143–H277": [2.97, 2.66, 2.44, 1.68, 1.52, 1.5, 1.52], "Si146–N274": [1.87, 1.87, 1.88, 1.74, 1.69, 1.69, 1.69], "N274–H277": [1.02, 1.02, 1.02, 1.7, 2.57, 2.97, 3.23]}}, "r²SCAN": {"distance_along_it_angstrom": [0.0, 0.09, 1.42, 2.07, 3.04, 3.81, 4.64], "uncorrected_energy_eV": [0.0, 0.0, 0.32, 1.29, 1.16, 1.06, 1.01], "lengths_angstrom": {"Si123–Si143": [2.41, 2.41, 2.44, 2.44, 2.68, 3.01, 3.26], "Si143–H277": [2.99, 3.0, 2.46, 1.72, 1.53, 1.5, 1.54], "Si146–N274": [1.87, 1.87, 1.89, 1.76, 1.69, 1.69, 1.69], "N274–H277": [1.03, 1.03, 1.03, 1.6, 2.46, 2.91, 3.33]}}}, "hydrogen's_vibrations_in_r²SCAN": {"moving_atoms_with_all_others_held": ["H277"], "harmonic_modes_per_cm": {"start": [1103, 1207, 3243], "top": ["117i", 724, 1097], "end": [603, 647, 1678]}, "zero_point_energy_to_add_eV": {"barrier": {"H": -0.231, "D": -0.164}, "reverse_barrier": {"H": -0.069, "D": -0.049}, "reaction_energy": {"H": -0.163, "D": -0.115}}}, "electrons_in_HSE06": {"gap of Si, eV": 1.13, "start": {"iao_charges": {"N274": -0.74, "H275": 0.34, "H276": 0.34, "H277": 0.35, "Si146": 1.37}, "hirshfeld_spins": {"Si103": 0.01, "Si109": 0.01, "Si99": 0.01, "Si100": 0.01}}, "top": {"iao_charges": {"N274": -0.85, "H275": 0.33, "H276": 0.32, "H277": 0.03, "Si146": 1.41}, "hirshfeld_spins": {"N274": 0.17, "Si143": 0.14, "Si123": 0.12}, "localised orbitals over the valence edge of Si": [{"eV": 0.07, "spin": "up", "filling": 1.0, "largest_shares": {"H277": 0.14, "Si123": 0.11, "Si128": 0.1, "Si143": 0.09}}, {"eV": 1.23, "spin": "down", "filling": 0.0, "largest_shares": {"H277": 0.17, "Si123": 0.1, "N274": 0.1, "Si143": 0.08}}]}, "end": {"iao_charges": {"N274": -0.98, "H275": 0.32, "H276": 0.32, "H277": -0.12, "Si146": 1.42}, "hirshfeld_spins": {"Si123": 0.36, "Si143": 0.1}, "localised orbitals over the valence edge of Si": [{"eV": 0.8, "spin": "up", "filling": 1.0, "largest_shares": {"Si123": 0.29, "H277": 0.11, "Si143": 0.06, "Si111": 0.04}}]}}, "ends_in_HSE06": {"start": [{"atom": "N274", "bonds_angstrom": {"H277": 1.025, "H276": 1.027, "H275": 1.035, "Si146": 1.865}, "bond_angles_degrees": [105.1, 105.8, 108.0, 110.1, 111.1, 116.2]}, {"atom": "H275", "bonds_angstrom": {"N274": 1.035}}, {"atom": "H276", "bonds_angstrom": {"N274": 1.027}}, {"atom": "H277", "bonds_angstrom": {"N274": 1.025}}, {"atom": "Si146", "bonds_angstrom": {"O256": 1.626, "O199": 1.627, "N274": 1.865, "Si135": 2.313}, "bond_angles_degrees": [97.6, 102.8, 111.1, 111.6, 115.4, 116.6]}], "end": [{"atom": "N274", "bonds_angstrom": {"H275": 1.006, "H276": 1.008, "Si146": 1.692}, "bond_angles_degrees": [112.4, 119.1, 123.7]}, {"atom": "H275", "bonds_angstrom": {"N274": 1.006}}, {"atom": "H276", "bonds_angstrom": {"N274": 1.008}}, {"atom": "H277", "bonds_angstrom": {"Si143": 1.522}}, {"atom": "Si146", "bonds_angstrom": {"O256": 1.649, "O199": 1.66, "N274": 1.692, "Si135": 2.334}, "bond_angles_degrees": [102.8, 105.4, 107.1, 112.4, 114.3, 114.8]}]}, "near_atoms_in_HSE06_angstrom": {"start": {"H277": [-0.02, 1.26], "Si143": [1.35, 0.88, -1.16], "N274": [-1.04, -0.37, 1.55], "H276": [-1.11, -1.36, 1.28], "H275": [-1.06, -0.29, 2.58], "O235": [1.56, 1.24, 0.49], "Si123": [1.26, -1.44, -1.83], "Si146": [-2.41, 0.74, 0.95], "Si124": [-0.62, 1.89, -2.06], "Si135": [-2.55, 0.75, -1.36], "Si134": [-0.69, -2.73, -1.31], "O256": [-1.9, 2.12, 1.66], "O244": [-1.0, -3.11], "Si156": [2.02, 2.54, 1.41], "O239": [2.8, -0.8, 2.25], "O223": [0.62, 2.99, 2.09], "Si174": [-0.89, 3.42, 1.7], "Si128": [3.19, 1.88, -2.19], "O199": [-3.74, 0.07, 1.61], "O273": [3.62, -2.29, 0.33], "Si137": [3.29, -2.53, -1.29], "O152": [-1.11, 4.19], "O250": [1.43, 0.23, 4.34], "Si181": [-1.31, -4.51, 1.1], "O265": [0.2, -3.19, 3.73], "H153": [-1.93, 0.83, 4.55], "Si178": [-4.54, -1.37, 1.76], "Si162": [0.09, 0.11, 5.26], "O243": [-2.36, -4.25, 2.3], "O259": [-2.07, -2.61, 4.81]}, "top, those over 0.1 Å from the start": {"H277": [0.0, 0.0, 0.0], "Si143": [1.16, 0.78, -0.93], "N274": [-1.04, -0.35, 1.3], "H275": [-0.5, 2.12], "O235": [1.79, 1.34], "Si156": [2.06, 2.64, 1.47], "Si128": [3.02, 1.8, -2.09], "O152": [-1.07, 0.66, 4.16], "H153": [-1.9, 1.01, 4.5]}, "end, those over 0.1 Å from the start": {"H277": [1.23, -0.4, -0.92], "Si143": [1.29, 1.12, -0.93], "N274": [-1.03, -0.37, 1.39], "H275": [-0.36, -0.11, 2.09], "O235": [1.58, 1.55, 0.63], "Si123": [1.22, -1.93, -2.07], "Si146": [-2.32, 0.68, 1.07], "Si135": [-2.58, 0.74, -1.25], "Si134": [-0.8, -2.85, -1.35], "O244": [-1.02, -3.24], "Si156": [2.01, 2.82, 1.55], "O223": [0.61, 3.28, 2.22], "Si128": [3.14, 1.91, -2.11], "O152": [-1.12, 0.82, 4.23], "H153": [-1.87, 1.26, 4.63], "Si162": [0.03, 0.23, 5.21], "O259": [-2.12, -2.77, 4.79]}}, "other_routes_in_r²SCAN": ["Its top lies 0.18 eV over the given one's, and in it Si146–N274 doesn't change as named."], "run_times": ["r²SCAN relaxation in our DFT code (273 atoms): 68 s on 16 vCPUs (AMD EPYC).", "r²SCAN single point with a search for lower states in our DFT code, 2 runs (272 to 273 atoms): 159 to 349 s each on 16 vCPUs (AMD EPYC, Intel Xeon).", "sketches of the reaction's routes from a model of springs: 5 s on 2 vCPUs (AMD EPYC).", "searches for saddles and their ends with a learned potential, and not DFT (276 atoms): 143 s on one shared H100.", "r²SCAN single point in our DFT code, 4 runs (276 atoms): 130 to 190 s each on 16 vCPUs (AMD EPYC).", "r²SCAN relaxation of a reaction's end in our DFT code, 11 runs (272 to 276 atoms): 162 to 686 s each on 16 vCPUs (AMD EPYC, Intel Xeon).", "r²SCAN elastic band in our DFT code, 3 runs (276 atoms): 1,587 to 2,560 s each on 32 vCPUs (AMD EPYC).", "r²SCAN single point with a search for lower states in our DFT code, 3 runs (276 atoms): 14 to 16 s each on one H100.", "HSE06 relaxation in our DFT code (273 atoms): 340 s on 16 vCPUs (AMD EPYC).", "HSE06 single point with a search for lower states in our DFT code (273 atoms): 35 s on one H200.", "HSE06 relaxation of a reaction's end in our DFT code, 2 runs (276 atoms): 23 to 31 s each on one H100.", "HSE06 elastic band in our DFT code (276 atoms): 252 s on one H100.", "HSE06 single point with a search for lower states in our DFT code, 4 runs (272 to 276 atoms): 39 to 47 s each on one H100.", "HSE06 relaxation of a reaction's end in our DFT code (272 atoms): 24 s on one H200.", "HISS single point with a search for lower states in our DFT code, 4 runs (272 to 276 atoms): 51 to 90 s each on one H100.", "HISS single point with a search for lower states in our DFT code (273 atoms): 85 s on one H200.", "RPBE single point with a search for lower states in our DFT code, 3 runs (276 atoms): 13 to 14 s each on one H100.", "RPBE single point with a search for lower states in our DFT code, 2 runs (272 to 273 atoms): 81 to 230 s each on 16 vCPUs (AMD EPYC).", "r²SCAN+rVV10 single point with a search for lower states in our DFT code, 3 runs (276 atoms): 14 to 16 s each on one H100.", "r²SCAN+rVV10 single point with a search for lower states in our DFT code, 2 runs (272 to 273 atoms): 128 to 330 s each on 16 vCPUs (AMD EPYC, Intel Xeon).", "LC-ωPBE single point with a search for lower states in our DFT code, 4 runs (272 to 276 atoms): 103 to 117 s each on one H100.", "LC-ωPBE single point with a search for lower states in our DFT code (273 atoms): 81 s on one H200.", "r²SCAN displacements of hydrogen in our DFT code, 3 runs (276 atoms): 394 to 503 s each on 16 vCPUs (AMD EPYC, Intel Xeon)."]}